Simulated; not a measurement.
{"material": "amorphous SiO₂/largely crystalline HfO₂ with an oxide layer of 50% Ga and 50% Y", "family": "dipole layers between amorphous silica and largely crystalline hafnia", "design": {"dopant": "Ga", "codopant": "Y", "share": 50}, "added_cations_1e14_per_cm2": {"Ga": 3.63, "Y": 3.63}, "method": "Learned potentials made this structure. NEP89 quenched the two films, and PET-MAD relaxed them, and then, with every mass set to 25 u, melted the middle of the stack at 5000 K, held it at 3200 K for 4.5 ps, cooled it to 1400 K in 9 ps and then to 100 K, and relaxed it. r²SCAN at 500 eV (PAW, Γ point, dipole correction) then relaxed it for up to 12 steps, towards 0.12 eV/Å. Atoms tagged 0 stayed where the potentials put them, and those tagged 2 moved as one body. The undoped stacks' and crystalline oxides' values were calculated beforehand in the DFT code, with the same PAW files. A threshold shift is the vacuum step of a blank, which is the same stack with a layer of HfO₂, less this stack's.", "check_against_measurements": "This method missed its check: for six elements, differences between mean shifts were 0.32 V off, where 0.25 was allowed and predicting no change gives 0.44. That supports a large change's direction, and not its size. The other quantities are unchecked. No measured shift was compared for Ga. Measured with Y alone, in other stacks: −0.14 V for 0.1 nm of its oxide, and −0.22 V for 0.7 nm (Zheng et al., IEEE Transactions on Electron Devices, 2022).", "limits": "There is no silicon channel, gate metal or fixed charge, and the layer was put at the interface by hand. The potentials have no explicit long-range electrostatics. PET-MAD's energies favour large dipoles more than r²SCAN's do, so it probably exaggerates differences between layers. The slab's free faces can set its gap. The melt's height is fixed by an assumed volume for each oxide, which the added thickness mostly repeats.", "note": "This is one small glass. Its step scatters from glass to glass by 0.6 to 1.2 V, depending on the layer, so only the mean of many is a prediction. A state's shares are as the DFT code divides it among the atoms, and another division would give other shares.", "zero_of_the_shifts": "The blank only adds HfO₂ to HfO₂, which should shift nothing, yet its vacuum step lies 0.26 ± 0.05 V from that of the stack with no layer, for an unknown cause. So the zero of these shifts is unsure by about that much, and those from the blank were mostly more negative than the measured ones. This layer's mean shift is negative from the blank and positive from the stack with no layer, so the calculation doesn't show which way it moves a threshold.", "threshold_shift_of_all_cells_V": {"mean": -0.249, "standard_error": 0.071, "cells": 126, "mean_from_the_stack_with_no_layer": 0.009}, "r2SCAN": {"vacuum_step_hafnia_less_silica_eV": -1.519, "slab_gap_eV": 4.071, "highest_filled_state_shares": {"O": 0.96, "Si": 0.0, "Hf": 0.03, "Y": 0.01, "Ga": 0.0}, "lowest_empty_state_shares": {"O": 0.42, "Si": 0.0, "Hf": 0.53, "Y": 0.01, "Ga": 0.03}, "threshold_shift_V": -0.387, "largest_force_left_eV_per_angstrom": 0.107, "dopants": {"Ga": {"effective_coordination_number": 4.09, "oxygen_bond_angstrom": 1.864, "share_of_its_oxygens_on_Si": 0.36, "share_of_its_oxygens_on_Hf": 0.57}, "Y": {"effective_coordination_number": 5.21, "oxygen_bond_angstrom": 2.266, "share_of_its_oxygens_on_Si": 0.39, "share_of_its_oxygens_on_Hf": 0.5}}, "Si_O_Si_bridges": 43, "oxygens_on_one_Si": 10, "O_O_bonds": 0}, "structure_from_the_learned_potentials": {"cell_angstrom": [10.5, 10.5, 29.0], "elements": "O O O O O Si O Si O O O O Si O Si O Si O Si O O O O Si O Si Si Si O Si O O O Si O Si Si O Si Si O O Si O O Si O Si O O O O O O O Si Si O O O O Si O O O O O O Si O O Si O Hf O O O O Hf Hf O O Hf O O Hf O O Hf O Hf O O O O O Hf O Hf O O O O O O O Hf O O O Hf Hf Hf O O Hf O Hf Hf O O O Hf Hf Hf O O O O O O Hf Hf Hf O O Hf O O O O O O Hf O Y Ga Ga O Y Ga O Ga O O O O O O Y Y O O O", "tags": "00010111010101100110000000010110111000000010110111001100010111111011110112222121121122112121222212112222122121122112121222111122211211121111121211111111111111111111", "positions_angstrom": [[1.98, 3.914, 8.143], [7.871, 2.614, 8.26], [5.545, 5.747, 6.765], [4.608, 7.717, 10.228], [4.013, 0.08, 6.184], [10.264, 1.502, 11.375], [3.599, 5.256, 10.515], [0.761, 4.414, 11.91], [9.98, 6.447, 5.383], [9.278, 6.354, 15.743], [4.756, 4.007, 8.532], [3.172, 1.43, 13.244], [0.583, 4.335, 8.872], [6.637, 9.445, 10.466], [2.556, 7.717, 13.75], [0.914, 9.46, 9.122], [7.845, 2.907, 6.646], [0.278, 2.878, 12.001], [1.937, 0.118, 9.699], [8.814, 4.104, 6.124], [8.344, 1.584, 5.81], [6.611, 7.559, 8.442], [1.002, 4.284, 5.729], [5.262, 9.753, 6.801], [1.362, 9.98, 6.608], [8.335, 0.04, 6.332], [10.143, 5.045, 6.223], [9.026, 10.326, 13.507], [5.351, 8.254, 6.177], [5.866, 4.587, 12.41], [10.186, 0.372, 12.527], [2.798, 0.661, 8.436], [8.154, 6.77, 11.491], [6.387, 10.061, 11.966], [1.143, 7.297, 14.454], [9.176, 7.733, 6.021], [5.084, 4.227, 6.963], [10.095, 8.07, 7.318], [2.203, 3.553, 6.555], [0.196, 9.522, 7.673], [6.27, 3.27, 6.395], [4.989, 9.603, 8.388], [3.734, 1.193, 11.714], [9.394, 0.018, 7.588], [8.79, 1.716, 10.679], [4.4, 3.881, 10.112], [2.123, 1.965, 6.25], [4.071, 6.614, 11.297], [9.417, 0.291, 15.048], [5.807, 3.913, 10.917], [6.756, 10.362, 6.672], [8.835, 9.25, 5.404], [2.879, 7.274, 12.199], [6.084, 8.701, 12.837], [10.26, 2.956, 9.045], [2.582, 0.539, 6.837], [6.294, 7.138, 6.894], [3.003, 10.447, 10.918], [7.734, 7.048, 6.213], [5.331, 6.138, 12.22], [8.513, 4.353, 10.333], [8.516, 5.218, 11.714], [7.453, 4.588, 12.773], [1.894, 4.687, 12.989], [0.879, 1.129, 10.316], [10.331, 5.324, 7.826], [5.264, 0.695, 11.916], [0.885, 4.915, 10.36], [8.739, 2.914, 9.583], [3.652, 2.534, 10.734], [3.7, 4.014, 6.146], [5.73, 8.565, 9.416], [0.368, 4.699, 17.61], [1.752, 7.239, 22.089], [5.25, 0.556, 23.617], [0.002, 0.87, 21.791], [5.249, 3.363, 23.555], [1.544, 4.758, 19.906], [8.753, 1.989, 22.084], [5.503, 2.82, 17.247], [7.639, 0.234, 12.773], [1.75, 0.557, 23.612], [3.283, 3.682, 19.54], [7.522, 8.6, 17.575], [5.253, 8.616, 23.563], [5.253, 7.24, 22.094], [1.756, 7.449, 19.999], [9.333, 10.201, 18.915], [3.503, 9.905, 23.189], [8.842, 7.638, 20.03], [0.004, 9.907, 23.187], [5.328, 4.651, 16.361], [3.501, 0.871, 21.797], [8.752, 5.804, 23.614], [5.247, 5.803, 23.617], [7.006, 8.648, 21.612], [2.178, 0.91, 18.066], [0.002, 6.123, 21.795], [5.909, 9.744, 17.154], [5.47, 7.577, 16.574], [1.75, 5.803, 23.61], [3.501, 6.124, 21.794], [1.748, 3.364, 23.55], [7.001, 6.124, 21.802], [10.22, 1.906, 17.591], [3.495, 3.393, 21.6], [10.499, 4.652, 23.179], [5.047, 7.293, 20.05], [0.001, 8.644, 21.609], [8.988, 8.705, 13.703], [10.456, 3.576, 19.274], [3.498, 4.653, 23.181], [5.25, 1.989, 22.088], [0.262, 7.754, 17.792], [9.943, 5.199, 12.537], [7.003, 9.906, 23.193], [5.365, 3.278, 19.396], [1.75, 1.988, 22.081], [6.946, 7.942, 19.421], [1.755, 8.614, 23.558], [8.75, 3.365, 23.553], [10.497, 3.394, 21.596], [1.534, 6.143, 18.4], [3.985, 6.155, 16.555], [10.474, 8.784, 19.499], [8.637, 2.355, 19.807], [7.0, 3.398, 21.602], [7.002, 0.874, 21.803], [8.753, 8.616, 23.566], [9.128, 4.899, 19.794], [1.89, 9.911, 19.33], [7.0, 4.654, 23.186], [7.317, 4.237, 19.547], [3.572, 8.598, 19.344], [6.896, 6.058, 18.736], [8.756, 0.557, 23.614], [3.48, 0.282, 15.076], [1.717, 2.198, 19.775], [3.44, 5.228, 18.326], [3.775, 10.281, 17.351], [5.476, 9.493, 19.096], [3.51, 8.647, 21.607], [2.466, 5.139, 15.776], [8.753, 7.243, 22.094], [2.991, 7.565, 17.718], [3.164, 3.482, 14.376], [8.562, 1.224, 18.327], [5.446, 8.045, 14.601], [4.459, 1.993, 15.656], [10.065, 8.281, 15.741], [7.645, 7.574, 13.007], [7.384, 3.696, 17.614], [0.085, 1.597, 15.755], [2.727, 9.304, 13.972], [6.896, 6.912, 14.523], [4.991, 3.851, 13.474], [5.282, 9.828, 15.175], [1.644, 0.568, 16.118], [3.839, 7.092, 14.601], [0.424, 5.11, 15.005], [7.282, 5.957, 16.556], [6.855, 1.072, 17.454], [0.75, 2.984, 14.894], [3.499, 2.43, 17.97]]}, "structure_after_r2SCAN": {"cell_angstrom": [10.5, 10.5, 29.0], "elements": "O O O O O Si O Si O O O O Si O Si O Si O Si O O O O Si O Si Si Si O Si O O O Si O Si Si O Si Si O O Si O O Si O Si O O O O O O O Si Si O O O O Si O O O O O O Si O O Si O Hf O O O O Hf Hf O O Hf O O Hf O O Hf O Hf O O O O O Hf O Hf O O O O O O O Hf O O O Hf Hf Hf O O Hf O Hf Hf O O O Hf Hf Hf O O O O O O Hf Hf Hf O O Hf O O O O O O Hf O Y Ga Ga O Y Ga O Ga O O O O O O Y Y O O O", "tags": "00010111010101100110000000010110111000000010110111001100010111111011110112222121121122112121222212112222122121122112121222111122211211121111121211111111111111111111", "positions_angstrom": [[1.98, 3.914, 8.143], [7.871, 2.614, 8.26], [5.545, 5.747, 6.765], [4.579, 7.719, 10.176], [4.013, 0.08, 6.184], [10.262, 1.495, 11.338], [3.553, 5.237, 10.447], [0.727, 4.414, 11.894], [9.98, 6.447, 5.383], [9.136, 6.348, 15.516], [4.756, 4.007, 8.532], [3.065, 1.459, 13.155], [0.583, 4.335, 8.872], [6.632, 9.479, 10.404], [2.447, 7.669, 13.619], [0.914, 9.46, 9.122], [7.845, 2.907, 6.646], [0.251, 2.876, 11.974], [1.935, 0.108, 9.688], [8.814, 4.104, 6.124], [8.344, 1.584, 5.81], [6.611, 7.559, 8.442], [1.002, 4.284, 5.729], [5.262, 9.753, 6.801], [1.362, 9.98, 6.608], [8.335, 0.04, 6.332], [10.143, 5.045, 6.223], [8.949, 10.329, 13.405], [5.351, 8.254, 6.177], [5.796, 4.588, 12.363], [10.156, 0.352, 12.473], [2.798, 0.661, 8.436], [8.108, 6.73, 11.389], [6.334, 10.089, 11.892], [1.024, 7.32, 14.32], [9.176, 7.733, 6.021], [5.084, 4.227, 6.963], [10.095, 8.07, 7.318], [2.203, 3.553, 6.555], [0.196, 9.522, 7.673], [6.27, 3.27, 6.395], [4.989, 9.603, 8.388], [3.679, 1.202, 11.661], [9.394, 0.018, 7.588], [8.789, 1.686, 10.644], [4.36, 3.863, 10.084], [2.123, 1.965, 6.25], [4.012, 6.601, 11.21], [9.305, 0.308, 14.94], [5.763, 3.889, 10.889], [6.756, 10.362, 6.672], [8.835, 9.25, 5.404], [2.783, 7.231, 12.07], [6.03, 8.694, 12.698], [10.26, 2.956, 9.045], [2.582, 0.539, 6.837], [6.294, 7.138, 6.894], [2.994, 10.416, 10.896], [7.734, 7.048, 6.213], [5.274, 6.139, 12.137], [8.48, 4.321, 10.315], [8.459, 5.193, 11.68], [7.385, 4.576, 12.742], [1.849, 4.705, 12.981], [0.898, 1.144, 10.297], [10.331, 5.324, 7.826], [5.212, 0.72, 11.878], [0.863, 4.926, 10.353], [8.739, 2.899, 9.572], [3.593, 2.524, 10.671], [3.7, 4.014, 6.146], [5.723, 8.56, 9.397], [0.121, 4.64, 17.354], [1.688, 7.073, 21.784], [5.185, 0.39, 23.312], [-0.063, 0.703, 21.486], [5.184, 3.197, 23.25], [1.466, 4.595, 19.533], [8.688, 1.823, 21.779], [5.436, 2.669, 16.988], [7.571, 0.277, 12.699], [1.685, 0.39, 23.307], [3.23, 3.572, 19.249], [7.518, 8.573, 17.318], [5.189, 8.45, 23.258], [5.189, 7.074, 21.788], [1.696, 7.278, 19.694], [9.534, 10.033, 18.294], [3.438, 9.738, 22.883], [8.781, 7.551, 19.715], [-0.061, 9.74, 22.882], [5.162, 4.499, 16.128], [3.437, 0.704, 21.492], [8.688, 5.637, 23.309], [5.183, 5.636, 23.312], [6.942, 8.482, 21.307], [2.071, 0.824, 17.831], [-0.063, 5.956, 21.49], [5.865, 9.664, 16.912], [5.462, 7.504, 16.4], [1.686, 5.636, 23.305], [3.437, 5.957, 21.489], [1.684, 3.197, 23.244], [6.937, 5.958, 21.496], [10.224, 1.881, 17.377], [3.431, 3.226, 21.294], [10.435, 4.486, 22.874], [5.005, 7.144, 19.76], [-0.063, 8.477, 21.304], [8.889, 8.712, 13.58], [10.36, 3.447, 18.99], [3.433, 4.487, 22.876], [5.186, 1.822, 21.783], [0.242, 7.558, 17.519], [9.882, 5.169, 12.508], [6.939, 9.74, 22.888], [5.291, 3.015, 19.118], [1.686, 1.822, 21.776], [6.886, 7.798, 19.102], [1.691, 8.448, 23.253], [8.686, 3.198, 23.248], [10.432, 3.228, 21.291], [1.498, 5.96, 18.014], [3.988, 6.129, 16.431], [10.487, 8.61, 19.197], [8.569, 2.133, 19.515], [6.935, 3.231, 21.297], [6.938, 0.708, 21.498], [8.689, 8.449, 23.261], [8.993, 4.695, 19.601], [1.859, 9.78, 19.073], [6.936, 4.487, 22.881], [7.209, 4.088, 19.262], [3.51, 8.466, 19.118], [6.841, 5.911, 18.434], [8.692, 0.391, 23.309], [3.414, 0.212, 14.898], [1.667, 2.046, 19.531], [3.517, 5.22, 18.23], [3.738, 10.328, 17.102], [5.399, 9.358, 18.824], [3.446, 8.48, 21.302], [2.251, 5.266, 15.897], [8.689, 7.076, 21.789], [2.945, 7.537, 17.464], [3.096, 3.476, 14.4], [8.575, 1.048, 18.01], [5.335, 7.955, 14.396], [4.49, 1.886, 15.392], [9.867, 8.299, 15.665], [7.58, 7.572, 12.87], [7.304, 3.58, 17.312], [0.057, 1.574, 15.541], [2.71, 9.248, 13.777], [6.788, 6.838, 14.325], [4.864, 3.873, 13.389], [5.205, 9.727, 14.966], [1.549, 0.467, 15.879], [3.73, 6.998, 14.46], [0.306, 5.132, 14.886], [7.218, 5.753, 16.259], [6.846, 0.953, 17.196], [0.768, 2.998, 14.793], [3.292, 2.459, 17.58]]}, "run_times": ["melt and quench of 2 cells with the learned potential PET-MAD, 64 runs (164 atoms): 1,965 to 5,488 s each on 4 vCPUs (AMD EPYC, Intel Xeon).", "r²SCAN relaxation, 127 runs (164 atoms): 103 to 983 s each on 16 vCPUs (AMD EPYC, Intel Xeon).", "HSE06 single point, 4 runs (164 atoms): 441 to 606 s each on 16 vCPUs (AMD EPYC)."]}